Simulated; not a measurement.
{"defect": "O in place of N", "passivant": "H", "place": "1.4 Å into the GaN from interface 1, the Ga face, (0001), of GaN under SiO₂", "stack": "SiO₂ on the polar faces of GaN", "series": ["H beside O on the N site of GaN in a stack of SiO₂ on the polar faces of GaN, by its depth at interface 1, the Ga face, (0001), of GaN under SiO₂"], "model": "The clean cell has 266 atoms and is 11.5 × 11.5 Å in the plane. It repeats 12 Å of GaN and 13 Å of amorphous SiO₂, with no vacuum. In the plane the GaN has r²SCAN's lattice constant (a = 3.184 Å). The film is one small, fully bonded network of about 2.3 g/cm³, which stands in for the glass. Interface 1 has 12 Ga–O bonds to the film. Interface 2 has seven N–Si and four N–Ga bonds to the film, with four Ga atoms in the film beside it. Both faces' bonding was chosen by counting electrons, to fill every bond and to offset the crystal's polarisation. The cell has one threefold Ga atom and three threefold O atoms. The cell is one of 48 networks that were annealed by switching bonds under a model of springs, with six H atoms on chosen sorts of site. The learned potential PET-MAD relaxed the lowest, and r²SCAN chose among eight for a low energy, a clean gap, a small field in the channel and a usual density. The cell was aged until 47 anneals and pushes with PET-MAD proposed nothing that r²SCAN put 0.01 eV lower. r²SCAN then relaxed its atoms and its period. A real interface has many local structures, and this is only one.", "method": "Plane-wave PAW DFT in our DFT code, with waves that fade out about a cutoff of 510 eV and end at 561, the one k-point (¼, ¼, ¼) and 0.01 eV of Gaussian smearing. The meta-GGA r²SCAN and the screened hybrid HSE06 each relaxed all the atoms, at a fixed lattice. The learned potential PET-MAD, which knows no charge, relaxed 52 starts of the bare defect and 140 with the passivant, and proposed their forms. Rough neutral single points, and then the relaxed states' orbitals, suggested which charges could be stable with the Fermi level between about -1.0 and 4.8 eV on HSE06's scale below. No charge past ±4 was tried, nor past ±2 in a cell that differs from the clean one only by an O atom or an added H. r²SCAN relaxed the likeliest forms, and any that were built by rule, with the charge +2, +1, 0 or −1 when bare and +4, +3, +2, +1 or 0 with the passivant. In each charge that the bare defect or the passivated one held, it also relaxed any new form among the lowest two that another learned potential found from those forms and 32 or more distortions. For the bare and the passivated defect that search had two rounds, whose starts and forms are counted together, repeats included. The second had more and other distortions, and handed up to twice as many forms to r²SCAN. Since the first binding energies suggested that the two cells had settled differently, each was then also started from the other's stable states, with the passivant taken out or put in as ions. In the end each charge's Gaussian was moved across the layers from the defect's centre, by its fitted dipole over that charge and by 4 Å at most. The dipole was fitted again there, and that correction is the one used unless it gave a lower energy. The forms were then ranked again. HSE06 relaxed the lowest of them, and further starts. Each charge's lowest state was then solved again with a free spin and a search for lower electronic states. A charge counts only if it stays at the defect, and its periodic images are removed by this study's own solution of Komsa and Pasquarello's model for layered dielectrics. The single points are only of the charges that HSE06 holds. So small a cell can't show a shallow level. A layer's band edges are calculated apart, in the same functional on a k-mesh, and lined up by the potential at its inner atoms. They are the bulk material's, and lack a thin layer's confinement, though a monolayer's are those of the lone sheet. A crystal's have r²SCAN's shift from spin–orbit coupling, which nothing else has, and a glass's lie in the tails of its bands. No energy has vibrations or temperature.", "known_errors": "Against 10 measured activation energies of H₂'s reaction with dangling bonds and of the H's loss, with zero-point terms, HSE06 was 0.35 eV off on average (16% of their size). That missed our marks, but beat predicting no change between like cases. The others' mean misses were: HISS 0.36 eV (17%), r²SCAN 0.39 eV (18%). At the Si and Ge of a channel, its barriers counted from H₂ in the gas were on average 0.33 eV too low (21%), and its energies to free an H atom 0.48 eV too high (18%). Some of the measured barriers count from H₂ dissolved in the oxide, which could move that first error by 0.1 eV (6%) either way. Those are all in Si, SiGe, SiC or SiO₂, and no other material's, passivant's or step's energy was checked. r²SCAN's anharmonic X–H stretches were on average 2.6% from 12 measured ones, some of them on free surfaces. That failed our check, as it did no better between like cases than predicting no change. Against 10 measured levels of dangling bonds at Si and SiC under SiO₂, HSE06 was 0.58 eV off on average (28% of the gap). That failed our check, as it did no better between like cases than predicting no change. On Si its +1/0 levels were on average 0.31 eV too low (28%), and its 0/−1 levels 0.13 eV too high (12%). On SiC those of a C adatom over a second-layer C, which may not be the measured centre, were 2.01 eV too high (62%). On the hollow site, which was tried afterwards, its +1/0 level was 0.43 eV too low (13%), and its 0/−1 level 0.92 eV too high (28%). Against 46 measured levels of main-group defects in bulk crystals, placed in the middle of such stacks' channels, HSE06 gave a value for 43, and was 0.13 eV off on average (7% of the gap). That missed our marks, but beat predicting no change between like cases. Against 24 measured levels of transition metals placed likewise, HSE06 was 0.18 eV off on average (13% of the gap). That passed our check. Against 9 measured levels in insulators, which are less surely assigned, HSE06 gave a value for 7, and was 0.54 eV off on average (8% of the insulator's calculated gap), mostly too low. That missed our marks, but beat predicting no change between like cases. Against 36 measured valence offsets at insulators, HSE06 was 0.73 eV off on average (36% of their size), mostly too low. That missed our marks, but beat predicting no change between like cases. HSE06's isotropic hyperfine couplings were a median of 22% from 9 measured ones. That missed our marks, but beat predicting no change between like cases. This stack's HSE06 barrier for holes from GaN into amorphous SiO₂, at its (0001) face, is 1.16 eV (53%) under the median of 4 laboratories' measurements, which span 1.4 eV. This stack's HSE06 barrier for holes from GaN into amorphous SiO₂, at its (000-1) face, is 1.60 eV (60%) under the median of 2 laboratories' measurements, which span 1.1 eV. This stack's HSE06 barrier for electrons from GaN into amorphous SiO₂, at its (0001) face, is 0.31 eV (11%) over one laboratory's measurement. This stack's HSE06 barrier for electrons from GaN into amorphous SiO₂, at its (000-1) face, is 1.10 eV (52%) over one laboratory's measurement. A 4×4 k-mesh moved r²SCAN's formation energies of seven defects by up to 0.03 eV (about 1%) in a stack on Si that is 12 Å wide, and a Si vacancy's by 0.18 eV (about 5%) in one of 11 Å. The search for forms had one round unless the method says two, and it can miss a lower one, above all in a glass. After one round, a harder search put some charge over 0.1 eV lower in r²SCAN in 18 of 70 random defects, by 0.55 eV on average (19% of those formation energies) and up to 1.3. After two, a third round did so in 8 of 50 others, by 0.47 eV on average (23% of those formation energies) and up to 1.0. A state with fewer than two unpaired electrons had our DFT code's light search for lower electronic states, and its standard one lowered none of 180 such states. In 139 defects, VASP's r²SCAN levels on the same structures differed by 0.02 eV on average (0.8% of the first layer's HSE06 gap). In 73 cases drawn at random, a wider search from another seed found a passivated form over 0.1 eV lower in r²SCAN for 21, by up to 3.44 eV (74% of its binding energy). In 69 cases, VASP's r²SCAN binding energy on the same structures differed by 0.03 eV on average (0.5%).", "notes": ["The lone interstitial: In HSE06's charge +1 it brings the new bonds N8–Ga53 and N68–H267. In HSE06's charge −1 it brings the new bonds Ga48–H267, Ga55–H267 and Ga58–H267.", "With the passivant: In HSE06 these atoms have left their sites in the clean stack, by up to 4.2 Å: in charge +3 and 0, Ga149. The energies and levels of such a charge include that rearrangement.", "With the passivant: In charge +2 it lies 0.2 Å into the amorphous SiO₂ from interface 1, the Ga face, (0001), of GaN under SiO₂.", "With the passivant: In charge +1 it lies 0.2 Å into the amorphous SiO₂ from interface 1, the Ga face, (0001), of GaN under SiO₂.", "With the passivant: At a level outside the gap of GaN, one of the two charges would in time give its carrier to those bands. It stays at the defect here, since this thin cell's gap is wider or its own atoms hold it."], "conventions": "Edges, levels and orbitals count from each functional's own valence edge of GaN, where that layer comes nearest to the bare defect, though a lone interstitial inside that layer counts from the edge at its own place. A built-in field makes that edge vary with depth, which moves any energy that changes the charge. A binding energy is what it takes to remove the passivant, and a reaction energy is negative where passivation gives energy off. An energy at an edge or at mid-gap has the Fermi level there in GaN, and each defect in its lowest held charge. Atoms keep their numbers in the clean stack, added ones follow those, and z runs across the layers. Each near atom is at its periodic image nearest the defect, so a bond may cross the cell's edge. An IAO charge is an atom's charge in our DFT code's intrinsic atomic orbitals.", "band_edges_eV": {"HSE06": {"GaN": {"valence": 0.0, "conduction": 3.21}, "amorphous SiO₂": {"valence": -1.03, "conduction": 6.44}}, "HISS": {"GaN": {"valence": 0.0, "conduction": 4.06}, "amorphous SiO₂": {"valence": -1.33, "conduction": 7.21}}, "TASK": {"GaN": {"valence": 0.0, "conduction": 3.11}, "amorphous SiO₂": {"valence": -0.91, "conduction": 7.59}}, "r²SCAN": {"GaN": {"valence": 0.0, "conduction": 2.36}, "amorphous SiO₂": {"valence": -0.76, "conduction": 5.6}}, "G₀W₀ from HSE06, in the bulk crystal, on HSE06's scale, with no like correction to the defect's levels": {"known_error": "G₀W₀'s edges aren't shown to be better than the hybrids'. It has no vertex terms or vibrations, its gap of Si is 1.41 eV, or 26% over the 1.12 measured at room temperature, and a start from r²SCAN made seven crystals' gaps 6 to 15% narrower.", "GaN": {"valence": -0.8, "conduction": 3.11}}}, "binding_energy_eV": {"against a free H atom": {"with both in charge +1": {"HSE06": 2.04, "HISS": 2.09, "r²SCAN": 2.13}, "with both in charge 0": {"HSE06": 3.39, "HISS": 3.45, "r²SCAN": 3.28}, "at the valence edge": {"HSE06": 4.3, "HISS": 4.72, "r²SCAN": 3.74}, "at mid-gap": {"HSE06": 2.69, "HISS": 2.7, "r²SCAN": 2.56}, "at the conduction edge": {"HSE06": 3.22, "HISS": 2.97, "r²SCAN": 3.28}}, "against interstitial H, as found at one place 4.8 Å into the GaN": {"at the conduction edge, where HSE06 gives that the charge −1": {"HSE06": 2.72, "r²SCAN": 2.93}}}, "effect on the gap of GaN": {"bare, it has a deep level in the gap; with the passivant, it has a deep level in the gap": ["HSE06", "HISS", "TASK", "r²SCAN"]}, "lowest_held_charges_as_the_Fermi_level_rises_through_that_gap": {"bare": {"HSE06": ["+1", "0", "−1"], "HISS": ["+1", "0", "−1"], "TASK": ["+1", "0", "−1"], "r²SCAN": ["+1", "0"]}, "passivated": {"HSE06": ["+2", "0"], "HISS": ["+2", "0"], "TASK": ["+2", "0"], "r²SCAN": ["+2", "0"]}}, "charge_transition_levels_eV": {"bare": {"+1/0": {"HSE06": 2.8, "HISS": 3.22, "TASK": 2.05, "r²SCAN": 2.13}, "0/−1": {"HSE06": 3.04, "HISS": 3.57, "TASK": 2.78, "r²SCAN": 2.48}}, "passivated": {"+3/+2": {"HSE06": -0.79, "HISS": -0.35, "TASK": -1.14, "r²SCAN": -1.31}, "+2/+1, which are never the lowest together in HSE06": {"HSE06": 2.25, "HISS": 2.63, "TASK": 1.52, "r²SCAN": 1.61}, "+2/0": {"HSE06": 1.86, "HISS": 2.25, "TASK": 1.34, "r²SCAN": 1.29}, "+1/0, which are never the lowest together in HSE06": {"HSE06": 1.46, "HISS": 1.86, "TASK": 1.15, "r²SCAN": 0.98}}}, "agreement_of_the_functionals": {"spread_of_the_binding_energy_at_mid-gap": "0.14 eV, or 5% of HSE06's binding energy", "all_give_the_reaction_with_the_elements_one_sign": true}, "bare_at_mid-gap_in_HSE06": [{"charge": "+1", "net_spin_moment_mu_B": 0, "atoms": [{"atom": "O267", "bonds_angstrom": {"Ga149": 2.0, "Ga118": 2.059, "Ga147": 2.067, "Ga146": 2.087}, "bond_angles_degrees": [106.1, 107.3, 108.0, 110.8, 111.2, 113.1], "iao_charge": -0.71}], "new_bonds_angstrom": {"Ga118–O267": 2.06, "Ga146–O267": 2.09, "Ga147–O267": 2.07, "Ga149–O267": 2.0}, "largest_move_of_a_host_atom_angstrom": {"within 5 Å": 0.15, "beyond": 0.1}, "included_correction_for_periodic_images_eV": 0.11}], "passivated_in_HSE06": [{"charge": "+3", "net_spin_moment_mu_B": 1, "atoms": [{"atom": "O267", "bonds_angstrom": {"Ga147": 1.915, "Ga146": 1.932, "Ga118": 1.937}, "bond_angles_degrees": [112.6, 116.3, 116.7], "iao_charge": -0.76}, {"atom": "H268", "bonds_angstrom": {"N135": 1.02}, "iao_charge": 0.32}, {"atom": "N123", "bonds_angstrom": {"Ga108": 1.897, "Ga148": 1.922, "Ga141": 1.934}, "bond_angles_degrees": [111.2, 115.2, 123.6], "iao_charge": -0.59, "iao_charge_in_the_clean_stack": -0.89}, {"atom": "Ga149", "bonds_angstrom": {"O153": 1.828, "O154": 1.883, "O235": 1.907, "O223": 2.031}, "bond_angles_degrees": [71.9, 75.7, 99.6, 117.9, 142.0, 157.4], "iao_charge": 1.31, "iao_charge_in_the_clean_stack": 0.98}, {"atom": "N135", "bonds_angstrom": {"H268": 1.02, "Ga150": 1.913, "Ga142": 1.931, "Ga120": 2.031}, "bond_angles_degrees": [105.0, 105.1, 109.9, 109.9, 112.4, 114.1], "iao_charge": -0.83, "iao_charge_in_the_clean_stack": -0.84}, {"atom": "Ga136", "bonds_angstrom": {"N122": 1.855, "N129": 1.877, "N121": 1.891}, "bond_angles_degrees": [116.6, 118.2, 121.0], "iao_charge": 0.96, "iao_charge_in_the_clean_stack": 0.96}, {"atom": "O153", "bonds_angstrom": {"Si185": 1.724, "Ga149": 1.828, "Ga150": 2.124}, "bond_angles_degrees": [108.2, 110.9, 136.4], "iao_charge": -0.8, "iao_charge_in_the_clean_stack": -0.81}, {"atom": "O152", "bonds_angstrom": {"Si201": 1.594, "Ga148": 1.803}, "bond_angles_degrees": [124.1], "iao_charge": -0.86, "iao_charge_in_the_clean_stack": -0.81}], "new_bonds_angstrom": {"Ga118–O267": 1.94, "N135–H268": 1.02, "Ga146–O267": 1.93, "Ga147–O267": 1.92, "Ga149–O153": 1.83, "Ga149–O154": 1.88, "Ga149–O223": 2.03, "Ga149–O235": 1.91}, "broken_bonds_angstrom": {"N123–Ga149": 5.52, "N135–Ga149": 3.78, "Ga136–O153": 3.43, "Ga149–O152": 5.03}, "largest_move_of_a_host_atom_angstrom": {"within 5 Å": 4.18, "beyond": 0.55}, "hirshfeld_spins": {"N123": 0.76}, "hyperfine_couplings_MHz": [{"atom": "Ga108", "isotope": "Ga-69", "isotropic": -103.8, "principal_values": [-110.8, -107.6, -93.0]}, {"atom": "N123", "isotope": "N-14", "isotropic": 31.4, "principal_values": [-7.8, -7.5, 109.5]}, {"atom": "Ga148", "isotope": "Ga-69", "isotropic": -103.7, "principal_values": [-106.8, -104.0, -100.2]}, {"atom": "Ga141", "isotope": "Ga-69", "isotropic": -78.9, "principal_values": [-81.8, -78.5, -76.5]}], "localised_orbitals": [{"eV": 1.42, "spin": "down", "filling": 0.0, "share_on_the_near_atoms": 0.75, "largest_shares": {"N123": 0.67}}], "included_correction_for_periodic_images_eV": 1.24}, {"charge": "+2", "net_spin_moment_mu_B": 0, "atoms": [{"atom": "O267", "bonds_angstrom": {"Ga146": 1.993, "Ga149": 1.993, "Ga147": 2.098, "Ga118": 2.122}, "bond_angles_degrees": [104.3, 104.6, 110.2, 110.8, 113.1, 113.2], "iao_charge": -0.71}, {"atom": "H268", "bonds_angstrom": {"O247": 0.978}}], "new_bonds_angstrom": {"Ga118–O267": 2.12, "Ga146–O267": 1.99, "Ga147–O267": 2.1, "Ga149–O267": 1.99, "O247–H268": 0.98}, "largest_move_of_a_host_atom_angstrom": {"within 5 Å": 0.24, "beyond": 0.1}, "included_correction_for_periodic_images_eV": 0.52, "near_atoms_angstrom": {"Ga149": [0.73, 0.36, 0.48], "O267": [-1.16, 0.0, -0.01], "N123": [2.01, -0.76, -0.32], "O152": [0.85, -1.17, 1.83], "Ga118": [-1.17, 0.01, -2.13], "N135": [1.1, 2.21, 0.08], "Ga146": [-1.68, -1.87, 0.48], "N104": [0.59, 0.52, -2.68], "Ga148": [1.44, -2.44, 0.38], "Ga147": [-2.5, 1.44, 0.73], "Ga108": [1.97, -0.76, -2.2], "Ga120": [1.07, 2.28, -2.0], "O247": [-1.52, -1.74, 2.37], "N101": [-1.65, -1.77, -2.6], "Ga141": [3.7, -0.27, 0.6], "N102": [-2.49, 1.28, -2.64], "H155": [3.42, -0.36, 2.11], "H268": [-2.29, -1.58, 2.96], "N128": [-3.47, -2.31, 0.07], "N131": [-4.19, 0.78, 0.05]}}, {"charge": "+1", "net_spin_moment_mu_B": 1, "atoms": [{"atom": "O267", "bonds_angstrom": {"Ga146": 1.953, "Ga118": 2.014, "Ga147": 2.015, "Ga149": 2.244}, "bond_angles_degrees": [103.5, 106.7, 107.7, 108.2, 113.7, 116.3], "iao_charge": -0.71}, {"atom": "H268", "bonds_angstrom": {"O247": 0.982}}, {"atom": "Ga149", "bonds_angstrom": {"N123": 1.945, "N135": 1.968, "O267": 2.244}, "bond_angles_degrees": [103.1, 106.2, 107.3], "iao_charge": 0.69, "iao_charge_in_the_clean_stack": 0.98}, {"atom": "O152", "bonds_angstrom": {"Si201": 1.561, "Ga148": 1.818}, "bond_angles_degrees": [133.6], "iao_charge": -0.86, "iao_charge_in_the_clean_stack": -0.81}], "new_bonds_angstrom": {"Ga118–O267": 2.01, "Ga146–O267": 1.95, "Ga147–O267": 2.01, "Ga149–O267": 2.24, "O247–H268": 0.98}, "broken_bonds_angstrom": {"Ga149–O152": 3.0}, "largest_move_of_a_host_atom_angstrom": {"within 5 Å": 0.91, "beyond": 0.3}, "hirshfeld_spins": {"Ga149": 0.53, "N135": 0.1}, "hyperfine_couplings_MHz": [{"atom": "Ga149", "isotope": "Ga-69", "isotropic": 4190.7, "principal_values": [4093.9, 4103.9, 4374.3]}, {"atom": "O267", "isotope": "O-17", "isotropic": -79.7, "principal_values": [-95.7, -71.8, -71.7]}, {"atom": "N135", "isotope": "N-14", "isotropic": 42.8, "principal_values": [37.4, 37.6, 53.2]}, {"atom": "N123", "isotope": "N-14", "isotropic": 26.3, "principal_values": [21.7, 21.9, 35.2]}], "localised_orbitals": [{"eV": 1.2, "spin": "up", "filling": 1.0, "share_on_the_near_atoms": 0.62, "largest_shares": {"Ga149": 0.5, "N135": 0.11, "N123": 0.09}}, {"eV": 3.15, "spin": "down", "filling": 0.0, "share_on_the_near_atoms": 0.47, "largest_shares": {"Ga149": 0.31, "N135": 0.07, "O267": 0.06, "N123": 0.06}}], "included_correction_for_periodic_images_eV": 0.14}, {"charge": "0", "net_spin_moment_mu_B": 0, "atoms": [{"atom": "O267", "bonds_angstrom": {"Ga118": 1.916, "Ga147": 1.921, "Ga146": 1.922}, "bond_angles_degrees": [114.1, 116.8, 118.3], "iao_charge": -0.76}, {"atom": "H268", "bonds_angstrom": {"N123": 1.022}, "iao_charge": 0.32}, {"atom": "N123", "bonds_angstrom": {"H268": 1.022, "Ga108": 1.892, "Ga148": 1.93, "Ga141": 1.966}, "bond_angles_degrees": [103.3, 107.6, 108.0, 108.0, 112.1, 117.2], "iao_charge": -0.84, "iao_charge_in_the_clean_stack": -0.89}, {"atom": "Ga149", "bonds_angstrom": {}, "iao_charge": 0.54, "iao_charge_in_the_clean_stack": 0.98}, {"atom": "N135", "bonds_angstrom": {"Ga150": 1.861, "Ga142": 1.876, "Ga120": 1.881}, "bond_angles_degrees": [107.0, 112.5, 116.2], "iao_charge": -0.93, "iao_charge_in_the_clean_stack": -0.84}, {"atom": "Ga136", "bonds_angstrom": {"N129": 1.874, "N122": 1.885, "N121": 1.897}, "bond_angles_degrees": [113.7, 118.3, 121.2], "iao_charge": 0.97, "iao_charge_in_the_clean_stack": 0.96}, {"atom": "O153", "bonds_angstrom": {"Si185": 1.643, "Ga150": 1.889}, "bond_angles_degrees": [118.2], "iao_charge": -0.84, "iao_charge_in_the_clean_stack": -0.81}, {"atom": "O152", "bonds_angstrom": {"Si201": 1.594, "Ga148": 1.802}, "bond_angles_degrees": [125.1], "iao_charge": -0.87, "iao_charge_in_the_clean_stack": -0.81}], "new_bonds_angstrom": {"Ga118–O267": 1.92, "N123–H268": 1.02, "Ga146–O267": 1.92, "Ga147–O267": 1.92}, "broken_bonds_angstrom": {"N123–Ga149": 4.25, "N135–Ga149": 3.12, "Ga136–O153": 3.16, "Ga149–O152": 3.92}, "largest_move_of_a_host_atom_angstrom": {"within 5 Å": 2.89, "beyond": 0.51}, "included_correction_for_periodic_images_eV": 0.0}], "hydrogen's_vibrations_in_r²SCAN": {"charge": "+2", "stretches_with_only_that_bond's_atoms_moving_per_cm": [{"bond": "O247–H268", "length_angstrom": 0.98, "with_H": {"harmonic": 3474, "anharmonic_fundamental": 3249}, "with_D": {"harmonic": 2529, "anharmonic_fundamental": 2410}}], "harmonic_modes_of_its_H_with_all_other_atoms_held_per_cm": [643, 969, 3375], "their_zero_point_energy_eV": {"H": 0.309, "D": 0.219}}, "higher_forms_with_the_passivant": {"charge +3": {"r²SCAN": [{"eV_higher": 0.08, "net_spin_moment_mu_B": 1, "new_bonds_angstrom": {"Ga118–O267": 1.94, "N123–H268": 1.02, "Ga146–O267": 1.93, "Ga147–O267": 1.91, "Ga149–O153": 1.83, "Ga149–O154": 1.89, "Ga149–O223": 2.04, "Ga149–O235": 1.91}, "broken_bonds_angstrom": {"N123–Ga149": 5.35, "N135–Ga149": 3.82, "Ga136–O153": 3.43, "Ga149–O152": 5.08}}, {"eV_higher": 1.25, "net_spin_moment_mu_B": 1, "new_bonds_angstrom": {"Ga118–O267": 2.12, "Ga146–O267": 2.13, "Ga147–O267": 2.06, "Ga149–O153": 1.82, "Ga149–O154": 1.88, "Ga149–O223": 2.06, "Ga149–O235": 1.92, "O267–H268": 0.98}, "broken_bonds_angstrom": {"N123–Ga149": 5.5, "N135–Ga149": 3.77, "Ga136–O153": 3.38, "Ga149–O152": 5.02}}]}, "charge +2": {"r²SCAN": [{"eV_higher": 0.23, "net_spin_moment_mu_B": 0, "new_bonds_angstrom": {"Ga118–O267": 2.09, "Ga146–O267": 2.09, "Ga147–O267": 2.08, "Ga149–O267": 1.91, "O152–H268": 0.99}, "broken_bonds_angstrom": {"Ga149–O152": 3.36}}, {"eV_higher": 0.34, "net_spin_moment_mu_B": 0, "new_bonds_angstrom": {"Ga118–O267": 1.92, "N135–H268": 1.02, "Ga144–O261": 2.2, "Ga146–O267": 1.93, "Ga147–O267": 1.91, "Ga149–O154": 2.1, "Ga149–H155": 1.52}, "broken_bonds_angstrom": {"N135–Ga149": 2.98, "Ga136–O153": 3.26, "Ga141–H155": 4.35}}, {"eV_higher": 0.48, "net_spin_moment_mu_B": 0, "new_bonds_angstrom": {"Ga118–O267": 2.06, "N135–H268": 1.01, "Ga146–O267": 2.0, "Ga147–O267": 2.04, "Ga149–H155": 1.51, "Ga149–O267": 2.21}, "broken_bonds_angstrom": {"N135–Ga149": 3.0, "Ga136–O153": 2.96, "Ga141–H155": 4.04}}, {"eV_higher": 0.97, "net_spin_moment_mu_B": 0, "new_bonds_angstrom": {"Ga118–O267": 1.93, "N123–H268": 1.02, "Ga146–O267": 1.92, "Ga147–O267": 1.91, "Ga149–O153": 1.82, "Ga149–O154": 1.87, "Ga149–O223": 2.09, "Ga149–O235": 1.93}, "broken_bonds_angstrom": {"N123–Ga149": 5.32, "N135–Ga149": 3.75, "Ga136–O153": 3.37, "Ga149–O152": 5.08}}, {"eV_higher": 1.01, "net_spin_moment_mu_B": 0, "new_bonds_angstrom": {"Ga118–O267": 1.97, "N134–H268": 1.02, "Ga139–O151": 1.98, "Ga146–O267": 1.96, "Ga147–O261": 2.05, "Ga149–O267": 1.93}, "broken_bonds_angstrom": {"N134–Ga139": 3.28, "Ga137–O151": 2.71}}, {"eV_higher": 1.14, "net_spin_moment_mu_B": 0, "new_bonds_angstrom": {"Ga118–O267": 2.07, "N135–H268": 1.02, "Ga146–O267": 2.1, "Ga147–O267": 2.07, "Ga149–O267": 2.0}, "broken_bonds_angstrom": {"Ga120–N135": 3.14}}, {"eV_higher": 1.38, "net_spin_moment_mu_B": 0, "new_bonds_angstrom": {"Ga118–O267": 2.06, "N131–H268": 1.02, "Ga146–O267": 2.1, "Ga147–O267": 2.05, "Ga149–O267": 2.02}, "broken_bonds_angstrom": {"Ga116–N131": 3.05}}, {"eV_higher": 1.49, "net_spin_moment_mu_B": 0, "new_bonds_angstrom": {"Ga118–O267": 2.09, "N135–H268": 1.02, "Ga146–O267": 2.06, "Ga147–O267": 2.06, "Ga149–O267": 1.94}, "broken_bonds_angstrom": {"N135–Ga142": 2.93}}, {"eV_higher": 1.68, "net_spin_moment_mu_B": 0, "new_bonds_angstrom": {"Ga118–O267": 1.93, "N135–H268": 1.03, "Ga146–O267": 1.93, "Ga147–O267": 1.9, "Ga149–O153": 1.83, "Ga149–O154": 1.88, "Ga149–O223": 2.06, "Ga149–O235": 1.92}, "broken_bonds_angstrom": {"N123–Ga149": 5.27, "N135–Ga149": 3.76, "Ga136–O153": 3.42, "Ga149–O152": 5.16}}, {"eV_higher": 1.87, "net_spin_moment_mu_B": 0, "new_bonds_angstrom": {"Ga118–O267": 2.08, "Ga146–O267": 2.15, "Ga147–O261": 2.02, "Ga149–O267": 2.05, "O267–H268": 0.97}, "broken_bonds_angstrom": {"Ga136–O153": 2.91}}]}, "charge +1": {"r²SCAN": [{"eV_higher": 0.34, "net_spin_moment_mu_B": 1, "new_bonds_angstrom": {"Ga118–O267": 1.93, "N135–H268": 1.02, "Ga146–O267": 1.92, "Ga147–O267": 1.92, "Ga149–H155": 1.76}, "broken_bonds_angstrom": {"N135–Ga149": 3.16}}, {"eV_higher": 0.61, "net_spin_moment_mu_B": 1, "new_bonds_angstrom": {"Ga118–O267": 1.92, "N135–H268": 1.02, "Ga146–O267": 1.94, "Ga147–O267": 1.93}, "broken_bonds_angstrom": {"N123–Ga149": 4.62, "N135–Ga149": 3.36, "Ga136–O153": 3.11, "Ga149–O152": 3.93}}, {"eV_higher": 1.39, "net_spin_moment_mu_B": 1, "new_bonds_angstrom": {"Ga118–O267": 1.99, "N131–H268": 1.01, "Ga143–H156": 1.82, "Ga146–O267": 2.04, "Ga147–O267": 1.97, "Ga149–O267": 2.24}, "broken_bonds_angstrom": {"N131–Ga143": 3.16, "Ga149–O152": 3.01}}, {"eV_higher": 2.15, "net_spin_moment_mu_B": 1, "new_bonds_angstrom": {"N101–H268": 1.01, "Ga115–H268": 1.85, "Ga118–O267": 1.96, "Ga146–O267": 2.02, "Ga147–O267": 2.01, "Ga149–O267": 2.23}, "broken_bonds_angstrom": {"N101–Ga115": 2.78, "Ga149–O152": 3.07}}, {"eV_higher": 2.18, "net_spin_moment_mu_B": 1, "new_bonds_angstrom": {"Ga118–H268": 1.88, "Ga146–O267": 2.11, "Ga147–O267": 2.02, "Ga149–O267": 2.03, "O267–H268": 1.06}}, {"eV_higher": 2.59, "net_spin_moment_mu_B": 1, "new_bonds_angstrom": {"Ga118–O267": 2.13, "Ga146–O267": 2.04, "Ga147–O267": 2.06, "Ga149–O267": 2.01}}]}, "charge 0": {"r²SCAN": [{"eV_higher": 0.46, "net_spin_moment_mu_B": 0, "new_bonds_angstrom": {"Ga118–O267": 1.92, "N135–H268": 1.03, "Ga146–O267": 1.93, "Ga147–O267": 1.91}, "broken_bonds_angstrom": {"N123–Ga149": 4.32, "N135–Ga149": 3.28, "Ga136–O153": 3.18, "Ga149–O152": 4.05}}, {"eV_higher": 0.65, "net_spin_moment_mu_B": 0, "new_bonds_angstrom": {"Ga118–O267": 1.93, "N135–H268": 1.03, "Ga146–O267": 1.93, "Ga147–O267": 1.92}, "broken_bonds_angstrom": {"N123–Ga149": 2.81, "N135–Ga149": 3.25, "Ga136–O153": 2.83}}, {"eV_higher": 1.02, "net_spin_moment_mu_B": 0, "new_bonds_angstrom": {"Ga118–O267": 1.93, "Ga146–O267": 1.96, "Ga147–O267": 1.91, "O241–H268": 0.98}, "broken_bonds_angstrom": {"Ga136–O153": 2.92, "Ga149–O152": 3.1}}, {"eV_higher": 1.07, "net_spin_moment_mu_B": 0, "new_bonds_angstrom": {"Ga118–O267": 1.94, "Ga146–O267": 1.9, "Ga147–O267": 1.96, "O247–H268": 0.98}, "broken_bonds_angstrom": {"Ga149–O152": 3.07}}, {"eV_higher": 1.29, "net_spin_moment_mu_B": 0, "new_bonds_angstrom": {"Ga118–O267": 1.91, "N131–H268": 1.01, "Ga146–O267": 1.92, "Ga147–Ga149": 2.37, "Ga147–O267": 2.03}, "broken_bonds_angstrom": {"N131–Ga147": 3.33, "Ga149–O152": 3.05}}, {"eV_higher": 1.73, "net_spin_moment_mu_B": 0, "new_bonds_angstrom": {"Ga118–H268": 1.56, "Ga146–O267": 1.94, "Ga147–O267": 1.93, "Ga149–O267": 1.89, "Ga149–H268": 1.75}, "broken_bonds_angstrom": {"Ga149–O152": 3.25}}, {"eV_higher": 2.0, "net_spin_moment_mu_B": 0, "new_bonds_angstrom": {"Ga118–O267": 1.92, "N128–H268": 1.03, "Ga146–O267": 1.92, "Ga147–O267": 1.95}, "broken_bonds_angstrom": {"Ga113–N128": 3.36, "Ga149–O152": 3.09}}]}}, "charges_tried_and_not_held_with_the_passivant": {"HSE06": {"+4": "a hole lay in the stack's own filled states, wholly or in part"}, "r²SCAN": {"+4": "a hole lay in the stack's own filled states, wholly or in part"}}, "run_times": ["r²SCAN relaxation in our DFT code, 36 runs (266 to 267 atoms): 59 to 561 s each on 16 vCPUs (AMD EPYC, Intel Xeon, Intel Xeon 6975P-C).", "search of the defect's forms with the learned potential PET-MAD, 6 runs (266 to 267 atoms): 195 to 942 s each on 16 vCPUs (AMD EPYC, Intel Xeon).", "r²SCAN single point with a search for lower states in our DFT code, 5 runs (266 to 267 atoms): 197 to 272 s each on 16 vCPUs (AMD EPYC).", "r²SCAN rough single points on the proposed forms in our DFT code, 18 runs (266 to 267 atoms): 127 to 235 s each on 16 vCPUs (AMD EPYC, AMD EPYC 9755, Intel Xeon, Intel Xeon 6975P-C).", "relaxations with a learned potential, and not DFT, 18 runs (266 to 267 atoms): 4 to 21 s each on one shared H100.", "HSE06 relaxation in our DFT code, 4 runs (266 atoms): 371 to 1,580 s each on 16 vCPUs (AMD EPYC, Intel Xeon).", "HSE06 single point with a search for lower states in our DFT code, 3 runs (266 to 267 atoms): 37 to 42 s each on one H200.", "HSE06 relaxation in our DFT code, 3 runs (266 atoms): 813 to 1,778 s each on 32 vCPUs (AMD EPYC, Intel Xeon).", "HSE06 single point with a search for lower states in our DFT code, 3 runs (266 atoms): 1,337 to 1,957 s each on 32 vCPUs (Intel Xeon).", "r²SCAN relaxation in our DFT code, 64 runs (266 to 267 atoms): 12 to 40 s each on one H100.", "r²SCAN single point with a search for lower states in our DFT code, 8 runs (266 to 267 atoms): 13 to 22 s each on one H100.", "HSE06 relaxation in our DFT code, 9 runs (266 to 267 atoms): 17 to 45 s each on one H100.", "HSE06 single point with a search for lower states in our DFT code, 6 runs (267 atoms): 41 to 59 s each on one H100.", "HISS single point with a search for lower states in our DFT code, 3 runs (266 atoms): 1,023 to 1,473 s each on 32 vCPUs (AMD EPYC, Intel Xeon).", "HISS single point with a search for lower states in our DFT code (266 atoms): 93 s on one H200.", "TASK single point with a search for lower states in our DFT code, 4 runs (266 atoms): 142 to 652 s each on 16 vCPUs (AMD EPYC, Intel Xeon).", "HISS single point with a search for lower states in our DFT code, 4 runs (267 atoms): 57 to 72 s each on one H100.", "TASK single point with a search for lower states in our DFT code, 4 runs (267 atoms): 17 to 20 s each on one H100.", "r²SCAN displacements of hydrogen in our DFT code (267 atoms): 958 s on 16 vCPUs (AMD EPYC 9755).", "HSE06 relaxation in our DFT code, 4 runs (267 atoms): 19 to 29 s each on one H200."]}